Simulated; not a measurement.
{"formula": "CdCl2", "space_group": "R-3m", "property": "the optical frequencies, with the atoms that move in each", "method": {"name": "lattice dynamics at Γ, starting from the crystal as relaxed in vdW-DF2", "program": "VASP 6.6.1", "run_in": "vdW-DF2", "as_run": ["VASP calculated the vibrations at Γ from displacements in vdW-DF2, for the relaxed crystal."], "in_general": "The harmonic frequencies at the zone centre of the primitive cell are calculated in the ground state's own method and magnetic order, for a metal or an insulator. They leave out the longitudinal shift, anharmonicity and the rest of the zone, so they can't show that a crystal is stable. Against 15 or more crystals' measurements, r²SCAN's and HSE06's highest frequency was typically 2 or 3% off, more if soft. Our DFT code gives the force constants, or VASP the forces on displaced atoms, from which our own scripts take them. The scripts impose the crystal's symmetry and the acoustic sum rule, and find the modes."}, "notes": ["VASP calculated the vibrations at Γ from displacements in vdW-DF2, for the relaxed crystal."], "values": {"lowest_optical_vibration_at_Γ_in_cm⁻¹": 115, "highest_vibration_at_Γ_without_the_longitudinal_shift_in_cm⁻¹": 209}, "structure": {"cell": {"a": 3.991, "c": 17.788}, "sites": [["Cd", "3a", 0, 0, 0], ["Cl", "6c", 0, 0, 0.2509]], "relaxed_in": "vdW-DF2", "starting_structure": "a measured one from the Crystallography Open Database"}, "notes_on_the_results": {"notes": ["Optical vibrations at Γ in cm⁻¹, each with the element that has the largest share of its kinetic energy: 115 (×2, 100% Cl), 132 (×2, 61% Cl), 185 (61% Cl), 209 (100% Cl). In a polar crystal these are the transverse frequencies.", "Each element's frequency in cm⁻¹, if one of its atoms moved in every primitive cell, all in step, with the other atoms held, as a root mean square over sites and directions: Cd 94 and Cl 137. That leaves out the forces between an atom and its own copies, the nearest 4.0 Å away, so an atom that moved alone could be far faster. The root mean square of all the frequencies at Γ, with the three acoustic ones as zero, is 124 cm⁻¹."]}, "run_times": {"this_calculation": ["VASP, vdW-DF2 forces in one displaced cell for Γ phonons, 3 runs (3 atoms, 196 k-points): 33 to 44 s each on 16 vCPUs, summing to 2.0 min."]}}